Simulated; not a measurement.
{"fragment": "O2", "formula": "O2", "covered_by": "(EtCp)*, 3 in the cell, or 1.9 a nm²", "abbreviations": {"EtCp": "ethylcyclopentadienyl, C7H9"}, "face": "Ir(111)", "about": "Part of a network of reactions for the thermal atomic layer deposition of Ir on itself. The slab was cut from the crystal at rev-vdW-DF2's lattice (a = 3.859 Å), and is 11.1 Å thick, with its lowest 67% of atoms held. In rev-vdW-DF2's tests of this slab with Cl, CO and an adatom, a finer k-mesh than the energies' moved an energy of adsorption by up to 0.02 eV (1.0%), a wider cell (where the site was the same) by 0.05 eV (2.3%), and more held layers by 0.06 eV (2.9%), where the percentages are of those energies' mean size.", "method": "Plane-wave PAW DFT in our DFT code. rev-vdW-DF2 made the structures and vibrations, from starts that learned potentials proposed, and r²SCAN+rVV10, optB88-vdW and RPBE are single points on those structures. optB88-vdW is close kin to rev-vdW-DF2, so their agreement shows little. RPBE has no dispersion, so it binds large fragments too weakly, to the slab and to each other. A star marks what is adsorbed. Energies are electronic, with no zero-point energy unless they say so. PET-MAD ran with D3 dispersion. The slab is Ir150, with its lowest 100 atoms held, in a cell of 1.61 nm² by 30 Å, with a dipole correction. Its k-mesh is 2×2 shifted for structures and 3×3 shifted for energies, which are extrapolated from a Gaussian smearing of 0.2 eV. Each energy had a search for lower electronic states. rev-vdW-DF2's also tested for a magnet, and the other methods have spin only where it found one. In a bond or a structure the slab's atoms are marked (s) and the layer's (l), and z is from the slab's highest atom under the layer alone. Atoms count as bonded within 1.22 times the sum of their covalent radii plus 0.1 Å, and hollows of different stacking aren't told apart. Wavenumbers are with the slab held still, so by the reduced mass the stretch of a bond to one of its atoms is too low, by up to about half where that atom is much the lighter. The layer is held still too, so the stretch of a heavy atom's bond to one of its light atoms can be several times too low. The layer's copies are spectators, and whatever the equation names is added to them. Every structure has that same count, which stay whole on the slab but are arranged anew, and its energy is taken against the layer alone, as its own search arranged it, which needn't be the lowest way. What is added can squeeze the spectators into the rest of a small cell, which can cost more than on a wide face at this coverage. Only a metal atom that is added, bare or in a complex, may bond to spectators, and not if one of its ligands is their like. Any other bond to one counts as another species, and so as another step. Whether such a layer would form, or last at a process's temperature, isn't tested here.", "the_layer_alone_in_rev-vdW-DF2": {"copies_by_their_bonds": {"C to 1 Ir (×5)": 3}}, "known_errors": ["Against 9 binding energies of H, O and small molecules on Ru, Rh and Ir, derived from measurements, the mean absolute error was 0.33 eV (29% of the mean size) in rev-vdW-DF2, 0.49 (43%) in r²SCAN+rVV10, 0.33 (29%) in optB88-vdW and 0.29 (25%) in RPBE. In rev-vdW-DF2, all of them were too strong. RPBE's error is mostly that of NH₃ and two alkanes, which it binds too weakly or not at all. In rev-vdW-DF2, 7 differences between them of over 0.2 eV (0.61 on average) were 25% off, and 100% had the right sign. So rev-vdW-DF2 missed our pass mark (0.2 eV and 25%, with differences under 50% off and 85% right in sign). Trends between faces are barely tested. No measured case had a halogen, a precursor or a large ligand, or was on Mo or a compound.", "That check is of clean faces. Among spectators only two values were checked, water's binding among O on Ru and CO's barrier to burning among O on Rh (with 0.44 of a layer, against the measured 0.5), and the mean absolute error was 0.18 eV (20% of the mean size) in rev-vdW-DF2, 0.33 (37%) in r²SCAN+rVV10, 0.18 (21%) in optB88-vdW and 0.27 (30%) in RPBE. These are too few for a pass.", "A lower arrangement may exist. A fragment that is no step's reactant has seldom had such a start.", "Of 161 random states and tops on covered faces, a search twice as long from another seed found one lower by over 0.1 eV for 29 (18%), by 1.12 eV at most, and only a higher one for 25. It found one for 1 of the 2 that had none.", "In 14 random cases with no spin in the narrower cells, VASP's r²SCAN+rVV10 gave the saddles' heights over their two ends within 0.008 eV of this program's on average (1.0% of their mean size), and 0.04 eV at worst."], "search": "The learned potential PET-MAD relaxed 56 starts, and then 32 changes to the lowest. The starts brought the free molecule down onto the layer or into a hole in it, or took its poses from the clean face, so a lower form may lie behind a barrier. Some were set aside, as it bonded to a spectator (6 starts). Another learned potential relaxed the lowest again. DFT relaxed 4 of the proposed structures.", "reaction": "O2(g) → O2*", "its_energy_eV": {"covered": {"rev-vdW-DF2": -1.69, "r²SCAN+rVV10": -1.65, "optB88-vdW": -1.72, "RPBE": -1.05, "range": "0.67 eV, 44% of their mean size (0.07 eV without RPBE)", "signs": "agree"}, "clean": {"rev-vdW-DF2": -1.59, "r²SCAN+rVV10": -1.55, "optB88-vdW": -1.61, "RPBE": -0.87}}, "rise_from_the_clean_face_eV": {"rev-vdW-DF2": -0.1, "r²SCAN+rVV10": -0.1, "optB88-vdW": -0.12, "RPBE": -0.18, "range": "0.08 eV, 64% of their mean size (0.02 eV without RPBE)", "signs": "agree"}, "in_rev-vdW-DF2": {"bonded": "O to 1 Ir (×2)", "bonded_on_the_clean_face": "O to 1 Ir (×2)", "bonds_to_the_slab_Å": {"O1–Ir(s)": [1.99], "O2–Ir(s)": [1.99]}, "own_bonds_Å": {"O1–O2": 1.44}, "bader_charge_e": -0.8, "bader_charges_e": {"O1": -0.4, "O2": -0.41}, "work_function_eV": {"the_layer_alone": 3.85, "with_it": 4.11}, "wavenumbers_cm-1": "139 214 254 426 563 647", "to_the_nearest_spectators_Å": ["O2–H(l) 2.45", "O1–H(l) 2.45", "O1–H(l) 3.35"], "structure_Å": "O1 0.00 0.00 1.75; O2 -0.65 1.28 1.73; Ir(s) 0.34 -0.53 -0.14; Ir(s) -0.96 1.80 -0.16; H(l) -2.38 2.88 2.40; H(l) 2.28 0.72 2.28; H(l) -2.71 -1.71 2.72"}, "notes": ["Some of the clean face's values are from a cell of another width."], "run_times": ["a search for a fragment's layers with the learned potential PET-MAD (262 atoms): 4,219 s on 16 vCPUs (AMD EPYC).", "anneals by molecular dynamics, and relaxations with a learned potential, and not DFT (198 atoms): 129 s on one shared H100.", "relaxations with a learned potential, and not DFT, 2 runs (198 to 200 atoms): 2 s each on one shared H100.", "rev-vdW-DF2 relaxation of a slab in our DFT code, 9 runs (198 to 200 atoms): 227 to 697 s each on 16 vCPUs (AMD EPYC).", "a run of our DFT code that needed more memory, 3 runs (198 to 200 atoms): 329 to 375 s each on 16 vCPUs (AMD EPYC, Intel Xeon).", "rev-vdW-DF2 single point on a slab in our DFT code, with a search for lower electronic states, 3 runs (198 to 200 atoms): 757 to 1,223 s each on 32 vCPUs (AMD EPYC, Intel Xeon).", "a search for a fragment's poses with the learned potential PET-MAD (152 atoms): 382 s on 16 vCPUs (Intel Xeon).", "a search for a fragment's poses among spectators with the learned potential PET-MAD (200 atoms): 558 s on 16 vCPUs (AMD EPYC).", "r²SCAN+rVV10 single point on a slab in our DFT code, with a search for lower electronic states, 2 runs (198 to 200 atoms): 1,065 to 1,107 s each on 16 vCPUs (AMD EPYC, Intel Xeon).", "optB88-vdW single point on a slab in our DFT code, with a search for lower electronic states, 2 runs (198 to 200 atoms): 340 to 387 s each on 16 vCPUs (AMD EPYC, Intel Xeon).", "RPBE single point on a slab in our DFT code, with a search for lower electronic states, 2 runs (198 to 200 atoms): 296 to 311 s each on 16 vCPUs (AMD EPYC).", "rev-vdW-DF2 single point on a slab in our DFT code, with a search for lower electronic states (198 atoms): 130 s on 16 vCPUs (AMD EPYC).", "rev-vdW-DF2 force constants of an adsorbate by finite differences in our DFT code (200 atoms): 854 s on 16 vCPUs (AMD EPYC)."]}